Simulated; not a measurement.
{"formula": "YPtP", "space_group": "P-6m2", "property": "phonon spectrum", "method": {"name": "harmonic phonons by finite displacements in r²SCAN", "program": "The DFT code for the forces and phonopy 4.13 for the interpolation, with our own scripts for the force constants and sums", "known_error": "In our tests on crystals that r²SCAN makes metals without moments, the entropy at 298 K was typically 2% from the measured one and at worst 13% too low (13 crystals), the highest optical frequency at Γ, without any longitudinal shift, typically 4% and at worst 14% (14), and the zone's boundary wasn't tested."}, "notes": ["The force constants are from frozen waves at 6 distinct wavevectors, on a superlattice that is at least 8 Å across.", "The electrons are smeared by 0.15 eV, which weakens any anomaly that comes from the Fermi surface.", "On a superlattice under 10 Å across the displacements may be off by 5% or more, since it has few of the long waves on which they rest.", "The sums over the modes are given whether or not the crystal survives to each temperature, and leave out anharmonicity, thermal expansion and the electrons' part.", "The k-points can move a metal's low modes far: in our tests a denser mesh raised one by half in one metal, and made a large imaginary one real in another.", "An instability that the Fermi surface causes between the calculated wavevectors could be missed, as could a weak one to a uniform strain.", "The Debye temperature is that of a Debye spectrum with the same mean frequency, and can lie far from the usual one, which rests on the sound waves.", "The dispersion's lines are in the reciprocal axes of the conventional cell, and run from Γ up to the wave that doubles the primitive cell. A point with * is interpolated, which is least sure for the lowest branches, and can make a real mode imaginary. On a superlattice under 10 Å across, a low mode with * can be off by half or more, as one was in our test of HfVGe.", "The values leave out spin–orbit coupling."], "structure": {"cell": {"a": 4.101, "c": 3.92}, "sites": [["Y", "1a", 0, 0, 0], ["Pt", "1d", "1/3", "2/3", 0.5], ["P", "1f", "2/3", "1/3", 0.5]], "relaxed_in": "r²SCAN", "starting_structure": "a calculated one from the Materials Project"}, "values": {"has_imaginary_modes": false, "highest_frequency_cm-1": 377, "optical_frequencies_at_gamma_cm-1": [65, 124, 124, 184, 318, 318], "frequencies_at_zone_boundary_cm-1": {"A": [62, 75, 75, 115, 115, 174, 202, 309, 309], "L": [66, 77, 119, 120, 141, 153, 194, 353, 375], "M": [74, 77, 117, 118, 122, 150, 153, 357, 371]}, "dispersion_cm-1": {"(ζ, 0, 0)": {"ζ = 0": [0, 0, 0, 65, 124, 124, 184, 318, 318], "ζ = 1/8*": [27, 30, 58, 74, 123, 125, 180, 324, 326], "ζ = 1/4*": [51, 54, 92, 101, 120, 131, 171, 338, 345], "ζ = 3/8*": [69, 70, 109, 118, 118, 145, 158, 351, 363], "ζ = 1/2": [74, 77, 117, 118, 122, 150, 153, 357, 371]}, "(ζ, ζ, 0)": {"ζ = 0": [0, 0, 0, 65, 124, 124, 184, 318, 318], "ζ = 1/6*": [58, 63, 97, 106, 125, 132, 167, 343, 351], "ζ = 1/4*": [78, 82, 109, 117, 129, 150, 150, 359, 368], "ζ = 1/3*": [85, 91, 108, 129, 131, 138, 156, 364, 373], "ζ = 1/2": [74, 77, 117, 118, 122, 150, 153, 357, 371]}, "(0, 0, ζ)": {"ζ = 0": [0, 0, 0, 65, 124, 124, 184, 318, 318], "ζ = 1/8*": [26, 26, 35, 82, 123, 123, 191, 317, 317], "ζ = 1/4": [47, 49, 49, 121, 121, 123, 203, 315, 315], "ζ = 3/8*": [57, 67, 67, 117, 117, 157, 206, 311, 311], "ζ = 1/2": [62, 75, 75, 115, 115, 174, 202, 309, 309]}}, "density_of_states": {"bin_width_cm-1": 20, "percent_of_modes": [0, 1, 3, 16, 6, 14, 18, 10, 4, 6, 1, 0, 0, 0, 0, 1, 5, 10, 7]}, "mean_frequency_cm-1": 169, "mean_frequency_by_element_cm-1": {"Y": 130, "Pt": 98, "P": 278}, "debye_temperature_of_the_mean_frequency_K": 324, "widest_gap_cm-1": 102, "branch_groups": [{"branches": 7, "range_cm-1": [0, 207], "kinetic_energy_percent": {"Y": 43, "Pt": 41, "P": 16}}, {"branches": 2, "range_cm-1": [309, 377], "kinetic_energy_percent": {"P": 94}}], "zero_point_energy_meV_per_atom": 31.4, "vibrational_free_energy_meV_per_atom": {"50 K": 31, "100 K": 26, "200 K": 5, "298 K": -26, "600 K": -166, "1000 K": -410}, "vibrational_entropy_J_per_K_mol_atoms": {"50 K": 4.4, "100 K": 13.1, "200 K": 26.3, "298 K": 35.3, "600 K": 52.0, "1000 K": 64.6}, "isochoric_heat_capacity_J_per_K_mol_atoms": {"50 K": 8.7, "100 K": 16.2, "200 K": 21.5, "298 K": 23.2, "600 K": 24.5, "1000 K": 24.8}, "isochoric_specific_heat_at_298_K_J_per_g_K": 0.221, "mean_on_site_force_constant_N_per_m": {"Y": 94, "Pt": 147, "P": 159}, "rms_displacement_along_one_axis_at_298_K_Å": {"Y": 0.08, "Pt": 0.079, "P": 0.083}, "rms_displacement_along_one_axis_at_0_K_Å": {"Y": 0.04, "Pt": 0.032, "P": 0.049}, "rms_displacement_by_axis_at_298_K_Å": {"Y": {"c": 0.076, "perpendicular to c": 0.082}, "Pt": {"c": 0.092, "perpendicular to c": 0.072}, "P": {"c": 0.104, "perpendicular to c": 0.071}}}, "ground_state": {"method": "r²SCAN", "program": "dft", "energy_above_hull_meV_per_atom": 0, "magnetic_order": "none"}, "notes_on_the_results": {"notes": ["The zone's boundary is listed only where a wave doubles the cell. The softest mode there has 95% of its kinetic energy on Pt, and moves the atoms mostly along c. Pt moves furthest."]}, "run_times": {"this_property": ["r²SCAN single point (3 atoms, 3,072 k-points): 14 s on 4 vCPUs (AMD EPYC).", "r²SCAN single point, 19 runs: from 14 s (3 atoms, 3,072 k-points) to 61 s (12 atoms, 768 k-points) on 16 vCPUs (AMD EPYC), summing to 9.0 min.", "phonopy, phonon spectrum and thermal properties from given force constants (3 atoms): 2 s on 4 vCPUs (AMD EPYC).", "phonopy, phonon density of states from given force constants (3 atoms): 1 s on 4 vCPUs (AMD EPYC).", "phonopy, phonon dispersion from given force constants (3 atoms): 2 s on 4 vCPUs (AMD EPYC).", "Together these used 2.4 vCPU-hours."]}}